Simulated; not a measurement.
{"formula": "LaIBrF", "space_group": "R3m", "property": "effective masses", "method": {"name": "r²SCAN+rVV10 without spin–orbit coupling or phonons, as the bare bands' conductivity masses, averaged over each edge's carriers at 300 K", "program": "The DFT code and BoltzTraP2 26.3.1"}, "notes": ["A carrier's mass is the harmonic mean over directions.", "The distance to the next band is the least at one k-point, among the states within 0.1 eV of the edge.", "Spin–orbit coupling on its heavy atoms can change the masses markedly.", "Spin–orbit coupling splits a degenerate valence top, and can make the holes' density-of-states mass lighter.", "Values are capped at 50 mₑ. A heavier mass is only rough, and the interpolation's noise can make it far too light.", "Coordinates of k are in the reciprocal axes of the conventional cell.", "The remaining notes are on the crystal's structure and ground state.", "The gap of a halide in r²SCAN+rVV10 is typically 25 to 35% too narrow, by our tests.", "With spin–orbit coupling a gap in r²SCAN+rVV10 is usually too narrow, so it needn't be nearer the real one than the gap without."], "caution": "Some of these results are doubtful; see the notes after them.", "structure": {"cell": {"a": 4.243, "c": 22.305}, "sites": [["La", "3a", 0, 0, 0], ["I", "3a", 0, 0, 0.4342], ["Br", "3a", 0, 0, 0.2466], ["F", "3a", 0, 0, 0.6663]], "relaxed_in": "r²SCAN+rVV10", "starting_structure": "a calculated one from the Alexandria database"}, "values": {"electron_mass_mₑ": 7.4, "electron_masses_by_direction_mₑ": {"in the ab plane": 5.1, "along c": "over 50"}, "electron_density_of_states_mass_mₑ": 6.8, "effective_density_of_conduction_states_at_300_K_per_cm3": 4.4e+20, "conduction_bottom_at": "Γ", "distance_to_the_next_conduction_band_eV": 0.2, "hole_mass_mₑ": 1.5, "hole_masses_by_direction_mₑ": {"in the ab plane": 1.1, "along c": 13}, "hole_density_of_states_mass_mₑ": 3.3, "effective_density_of_valence_states_at_300_K_per_cm3": 1.5e+20, "valence_top_at": "Γ", "distance_to_the_next_valence_band_eV": 0.0}, "ground_state": {"method": "r²SCAN+rVV10", "program": "dft", "energy_above_hull_meV_per_atom": 3, "magnetic_order": "none"}, "notes_on_the_results": {"notes": ["Electrons, whose edge lies at Γ: 5.11 mₑ in the ab plane and 68 along c, with a harmonic mean of 7.39. Their density-of-states mass, with all bands and valleys, is 6.79 mₑ. At the edge's own wavevector, the next band lies 0.29 eV higher. Among the states within 0.1 eV of the edge, that vertical distance falls to about 0.20 eV.", "Two bands meet at the valence top, to within 5 meV.", "HSE06 puts the conduction bottom at zone-boundary point k = (0, 0, 1.5), so the electrons' masses may differ from these."], "on_the_method": {"known_error": "We have no test on bands as narrow as its electrons', whose masses depend strongly on the functional, and whose real carriers often hop as small polarons, while in our tests the holes' masses of nine semiconductors were 13% off HSE06's."}}, "run_times": {"this_property": ["r²SCAN+rVV10 single point with band energies, 5 runs (4 atoms, 81 k-points): from 14 s (bands at 89 k-points) to 36 s (bands at 320 k-points) on 4 vCPUs (Intel Xeon), summing to 2.0 min.", "BoltzTraP2, band interpolation and Boltzmann transport (4 atoms, 10 bands, 245 irreducible k-points): 14 s on 4 vCPUs (AMD EPYC).", "Together these used 8.9 vCPU-minutes."]}}